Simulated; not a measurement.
{"material": "amorphous Hf₄₈Si₂₂Al₂₁La₉ oxide", "family": "amorphous high-κ oxides", "design": {"base": "Hf", "second": "Al", "second_percent": 21, "third": "Si", "third_percent": 22, "fourth": "La", "fourth_percent": 9, "nitrogen": 0}, "nominal_atomic_percent": {"Al": 7.37, "Hf": 16.84, "La": 3.16, "O": 64.91, "Si": 7.72}, "method": "One cell of this glass, which learned potentials quenched from the melt and DFT then relaxed. One cell's values scatter about the glass's. Springs kept the hot anions from pairing. So fast a quench leaves more disorder than a real glass has, and the composition may really crystallise or unmix. VASP then calculated the cells in r²SCAN+rVV10 at one k-point, without spin. A cell counts as relaxed if no force is over 0.15 eV/Å. A learned potential proposes how the ions follow a strain or a field, and directions in which it slides are pinned. That can leave one cell's modulus a fifth too high. The moduli are Voigt's averages, an upper bound. Neighbours are counted within 1.32 times the cation's usual distance to its three nearest anions, and their means are over the cations. The mean bond length averages each kind of bond's median. The formation energy is from the elements' crystals and molecules, whose runs had their own cutoff and k-meshes, with no correction. The electrons' responses are plain r²SCAN's. The spectrum is of independent electrons on a finer mesh, with the empty bands raised by HSE06's shift. Tauc's line is fitted where α is 30,000 to 200,000 per cm, and no gap is given where it ends well below the cells' lowest transitions. The index is at 633 nm, from ε∞ in a finite field, with that spectrum's dispersion.", "check_against_measurements": {"summary": "Against measurements on dense films and bulk glasses of oxides and oxynitrides, this method's mean error, and its root-mean-square error in a change, were: density 1% low and 5% (45 cases); Young's modulus 18% low and 21% (29 cases); index 1% high and 3% (34 cases); dielectric constant κ 3% low and 37% (76 cases); Tauc gap 13% low and 23% (31 cases, and 1 with no value). Over amorphous materials of all sorts, they were 1% high and 2% for 50 bond lengths, and 1% high and 13% for 53 coordination numbers. No formation energy or thermal conductivity was compared.", "properties": {"density": {"bar": "met", "least_change_taken_as_resolved": "12%"}, "Young's modulus": {"bar": "missed, with an error in a change of 21% (23% among films), against a bar of 11% and 64% for predicting no change", "least_change_taken_as_resolved": "26%"}, "refractive index": {"bar": "missed, with an error in a change of 4.1% among films, against a bar of 3.5% and 19% for predicting no change", "least_change_taken_as_resolved": "7%"}, "dielectric constant κ": {"bar": "missed, with an error in a change of 37% (45% among films), against a bar of 15% and 90% for predicting no change", "least_change_taken_as_resolved": "57%"}, "Tauc gap": {"bar": "missed, with an error in a change of 23%, against a bar of 9% and 39% for predicting no change", "least_change_taken_as_resolved": "26%"}, "mean bond length": {"bar": "missed, with an error in a change of 2.7% among films, against a bar of 2% and 22% for predicting no change", "least_change_taken_as_resolved": "4%"}, "mean coordination number": {"bar": "missed, with an error in a change of 13% (15% among films), against a bar of 10% and 69% for predicting no change", "least_change_taken_as_resolved": "17%"}}}, "atoms_in_the_cell": {"Al": 7, "Hf": 17, "La": 3, "O": 65, "Si": 8}, "density_g_per_cm3": 6.338, "youngs_modulus_gpa": 117.376, "mean_coordination": 5.4, "mean_bond_length_angstrom": 2.018, "formation_energy_ev_per_atom": -3.453, "static_dielectric_constant": 12.138, "refractive_index": 1.865, "tauc_gap_ev": 5.893, "bulk_modulus_gpa": 93.83, "shear_modulus_gpa": 45.441, "electronic_dielectric_constant": 3.402, "hse06_gap_between_levels_at_gamma_ev": 5.532, "failures": [], "structure_from_the_learned_potential": {"cubic_cell_side_angstrom": 10.901, "positions_angstrom": {"Al": [[9.678, 8.446, 9.189], [3.426, 9.06, 0.877], [8.796, 2.478, 6.786], [2.806, 5.159, 10.178], [4.583, 10.384, 3.45], [6.401, 3.997, 6.053], [4.339, 7.732, 9.226]], "Hf": [[7.011, 0.339, 5.249], [2.526, 8.393, 4.163], [2.43, 5.2, 2.654], [1.112, 2.849, 8.91], [0.195, 8.286, 1.883], [1.014, 10.238, 10.303], [0.901, 10.57, 7.029], [2.24, 1.13, 4.519], [8.844, 10.404, 0.557], [5.13, 2.728, 3.516], [10.048, 0.142, 4.03], [8.715, 2.51, 9.614], [5.646, 8.555, 6.241], [8.842, 5.731, 7.915], [4.458, 1.593, 6.817], [10.243, 5.167, 0.042], [0.082, 2.379, 1.51]], "La": [[6.224, 10.359, 9.639], [10.074, 5.579, 3.958], [7.416, 8.371, 2.873]], "O": [[9.184, 1.542, 2.481], [9.018, 7.608, 4.801], [7.548, 9.371, 6.33], [1.312, 4.786, 4.738], [10.64, 2.962, 10.397], [4.784, 1.542, 8.827], [1.635, 3.636, 7.171], [3.671, 3.7, 2.645], [6.822, 5.911, 8.322], [0.774, 1.38, 3.114], [10.058, 9.842, 5.928], [3.217, 10.305, 4.592], [3.024, 10.744, 0.289], [1.753, 8.643, 0.609], [1.466, 8.744, 6.231], [8.76, 4.513, 9.542], [0.612, 4.346, 1.921], [2.695, 0.66, 6.7], [7.045, 9.703, 1.022], [6.248, 6.44, 2.821], [1.961, 2.161, 0.704], [1.994, 6.198, 6.945], [6.046, 6.771, 5.456], [3.655, 2.399, 5.062], [7.887, 1.139, 10.744], [5.771, 0.764, 3.676], [10.458, 5.299, 6.623], [5.774, 3.854, 9.855], [10.149, 2.514, 7.969], [5.712, 9.29, 4.338], [4.274, 5.923, 9.22], [2.76, 8.15, 8.567], [10.736, 0.525, 0.413], [2.913, 5.811, 0.855], [8.075, 4.157, 6.594], [5.178, 4.096, 7.338], [9.057, 3.661, 1.144], [4.603, 1.94, 0.454], [3.691, 7.959, 6.026], [1.331, 7.025, 3.127], [3.804, 9.015, 2.552], [8.776, 3.84, 3.758], [0.168, 9.461, 8.597], [1.329, 0.816, 8.864], [9.789, 6.685, 9.561], [1.093, 4.958, 9.803], [5.444, 10.804, 6.622], [9.647, 9.609, 2.308], [9.159, 7.772, 7.464], [10.31, 8.946, 10.887], [8.177, 10.319, 3.993], [3.773, 6.421, 3.851], [8.777, 1.401, 5.413], [6.153, 2.286, 5.643], [5.545, 8.474, 8.241], [7.701, 1.858, 8.05], [3.201, 3.476, 9.623], [0.907, 9.481, 3.536], [4.637, 8.568, 10.689], [3.564, 0.971, 2.628], [8.353, 9.6, 9.538], [0.49, 0.911, 5.511], [9.977, 6.599, 1.559], [5.624, 4.509, 4.539], [6.736, 2.911, 2.357]], "Si": [[1.143, 4.935, 6.351], [3.23, 1.287, 1.066], [8.318, 2.992, 2.471], [8.992, 8.627, 6.061], [5.572, 4.977, 8.657], [2.44, 7.728, 7.052], [5.38, 6.098, 4.101], [4.617, 2.705, 9.931]]}}, "structure_relaxed_by_dft": {"cubic_cell_side_angstrom": 10.872, "positions_angstrom": {"Al": [[9.66, 8.425, 9.168], [3.415, 9.013, 0.885], [8.793, 2.478, 6.735], [2.795, 5.156, 10.153], [4.57, 10.349, 3.449], [6.386, 3.996, 6.019], [4.334, 7.708, 9.215]], "Hf": [[6.997, 0.339, 5.246], [2.514, 8.376, 4.174], [2.414, 5.199, 2.65], [1.12, 2.837, 8.916], [0.186, 8.265, 1.891], [1.021, 10.195, 10.276], [0.895, 10.57, 7.017], [2.23, 1.136, 4.507], [8.821, 10.398, 0.552], [5.097, 2.709, 3.487], [10.025, 0.127, 4.009], [8.68, 2.51, 9.548], [5.635, 8.527, 6.229], [8.83, 5.726, 7.892], [4.454, 1.606, 6.796], [10.203, 5.156, 0.061], [0.066, 2.37, 1.497]], "La": [[6.205, 10.337, 9.61], [10.041, 5.54, 3.959], [7.406, 8.338, 2.844]], "O": [[9.139, 1.523, 2.442], [9.009, 7.581, 4.784], [7.534, 9.346, 6.317], [1.321, 4.744, 4.717], [10.589, 2.951, 10.369], [4.774, 1.53, 8.811], [1.666, 3.612, 7.17], [3.623, 3.678, 2.618], [6.811, 5.91, 8.294], [0.76, 1.382, 3.096], [10.039, 9.826, 5.912], [3.209, 10.277, 4.593], [3.015, 10.701, 0.298], [1.747, 8.598, 0.624], [1.458, 8.732, 6.218], [8.742, 4.512, 9.508], [0.605, 4.353, 1.9], [2.685, 0.668, 6.68], [7.017, 9.707, 1.019], [6.227, 6.417, 2.804], [1.946, 2.161, 0.685], [1.997, 6.182, 6.918], [6.037, 6.73, 5.452], [3.649, 2.401, 5.045], [7.857, 1.149, 10.689], [5.754, 0.754, 3.666], [10.446, 5.258, 6.611], [5.79, 3.836, 9.823], [10.134, 2.488, 7.937], [5.695, 9.251, 4.326], [4.265, 5.902, 9.195], [2.748, 8.132, 8.565], [10.71, 0.529, 0.401], [2.903, 5.832, 0.851], [8.058, 4.155, 6.566], [5.165, 4.082, 7.312], [9.022, 3.667, 1.149], [4.6, 1.928, 0.466], [3.685, 7.943, 6.023], [1.309, 7.009, 3.145], [3.783, 8.987, 2.558], [8.735, 3.797, 3.76], [0.168, 9.438, 8.573], [1.347, 0.811, 8.857], [9.776, 6.674, 9.548], [1.088, 4.93, 9.781], [5.421, 10.77, 6.602], [9.609, 9.595, 2.297], [9.152, 7.755, 7.448], [10.289, 8.923, 10.866], [8.153, 10.269, 3.994], [3.753, 6.404, 3.856], [8.766, 1.395, 5.372], [6.141, 2.284, 5.617], [5.528, 8.459, 8.224], [7.678, 1.843, 7.978], [3.208, 3.476, 9.618], [0.89, 9.471, 3.535], [4.636, 8.544, 10.672], [3.542, 0.967, 2.629], [8.346, 9.591, 9.514], [0.484, 0.924, 5.489], [9.917, 6.588, 1.587], [5.591, 4.482, 4.508], [6.694, 2.905, 2.322]], "Si": [[1.163, 4.901, 6.337], [3.213, 1.281, 1.063], [8.274, 2.976, 2.453], [8.977, 8.608, 6.043], [5.565, 4.968, 8.63], [2.428, 7.714, 7.045], [5.361, 6.074, 4.09], [4.619, 2.698, 9.914]]}}, "run_times": ["melt and quench on the learned potential PET-MAD-S 1.6 (with VASP's single points, to correct its pressure), 6 runs (100 to 102 atoms): 6,042 to 7,813 s each on 4 vCPUs (AMD EPYC, Intel Xeon).", "r²SCAN+rVV10 relaxation in VASP, 6 runs (100 to 102 atoms): 386 to 1,199 s each on 16 vCPUs (AMD EPYC, Intel Xeon).", "r²SCAN response to a field in VASP, 4 runs (100 to 102 atoms): 1,873 to 2,863 s each on 16 vCPUs (AMD EPYC).", "r²SCAN+rVV10 force constants in VASP, 4 runs (100 to 102 atoms): 563 to 1,161 s each on 16 vCPUs (AMD EPYC, Intel Xeon).", "r²SCAN+rVV10 elastic constants in VASP, 5 runs (100 to 102 atoms): 1,410 to 3,441 s each on 16 vCPUs (AMD EPYC).", "HSE06 levels in VASP, 4 runs (100 to 102 atoms): 271 to 434 s each on 16 vCPUs (AMD EPYC).", "r²SCAN optical spectrum in VASP, 4 runs (100 to 102 atoms): 704 to 920 s each on 16 vCPUs (AMD EPYC, Intel Xeon).", "r²SCAN+rVV10 elastic constants in VASP, with no result: 1,547 s on 16 vCPUs (Intel Xeon)."]}